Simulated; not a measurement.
{"material": "amorphous As₁₇Ge₁₆Se₆₇", "nominal_atomic_percent": {"As": 17.0, "Ge": 16.0, "Se": 67.0}, "how_its_cells_were_made": "A learned potential (a NEP) cooled 6 melts of about 100 atoms (starting temperature 1200 K) at 0.7 K/ps, under 0.3 GPa, and another, PET-MAD, annealed them. VASP, in r²SCAN+rVV10 without spin, then relaxed each glass's atoms and volume at 0 K. The melts were cooled under a load, which was chosen to bring six trial glasses near their measured densities. So fast a quench leaves more disorder than a real glass has, and the composition may really crystallise or unmix.", "cell": "Number 3 of 6. One cell's values scatter about the glass's.", "atoms_in_the_cell": {"As": 16, "Ge": 16, "Se": 65}, "structure": {"method": "A learned potential's quench, last relaxed in r²SCAN+rVV10 by our DFT code.", "cubic_cell_side_angstrom": 14.329, "positions_angstrom": {"As": [[11.23, 3.77, 5.44], [0.2, 13.29, 11.62], [2.59, 1.77, 0.72], [9.47, 12.47, 8.03], [5.62, 3.46, 5.11], [5.11, 13.2, 6.93], [5.78, 4.37, 11.96], [10.07, 9.69, 5.91], [11.33, 13.8, 1.05], [7.83, 9.32, 12.63], [4.41, 10.65, 11.64], [1.95, 8.34, 1.0], [6.26, 1.59, 14.32], [7.57, 8.42, 7.04], [3.77, 14.21, 12.2], [12.39, 9.74, 0.66]], "Ge": [[7.68, 5.02, 3.19], [6.95, 5.34, 8.34], [6.43, 10.17, 1.05], [9.97, 5.62, 1.21], [13.12, 6.57, 9.04], [11.6, 5.67, 12.28], [0.06, 5.18, 6.52], [10.5, 1.21, 7.28], [0.24, 12.12, 2.91], [5.51, 11.72, 3.56], [14.11, 8.15, 12.07], [1.76, 5.19, 1.67], [3.46, 7.71, 9.23], [1.02, 0.63, 9.01], [11.39, 2.59, 0.19], [12.92, 10.87, 5.55]], "Se": [[9.64, 1.26, 1.0], [1.85, 8.87, 12.9], [5.42, 7.11, 7.76], [1.02, 12.64, 9.42], [1.03, 9.96, 3.64], [7.6, 10.71, 3.05], [7.82, 2.95, 4.3], [2.19, 5.99, 5.75], [2.31, 4.08, 3.63], [3.57, 6.57, 0.95], [6.05, 3.35, 7.55], [10.83, 1.4, 4.94], [6.08, 9.06, 10.98], [6.35, 2.04, 11.9], [10.78, 3.47, 7.83], [12.97, 12.99, 4.46], [13.84, 1.1, 7.29], [13.94, 5.81, 12.46], [11.74, 10.3, 7.54], [10.42, 7.13, 13.78], [0.12, 6.92, 1.68], [4.25, 10.68, 1.82], [10.56, 12.54, 13.47], [3.91, 4.25, 10.48], [9.02, 11.87, 5.71], [4.99, 13.88, 14.28], [7.75, 11.28, 9.3], [10.8, 3.45, 12.38], [7.63, 5.27, 10.59], [3.16, 6.37, 11.2], [12.12, 14.03, 8.16], [6.95, 11.43, 13.44], [8.76, 9.17, 8.96], [2.07, 12.73, 13.05], [12.41, 9.69, 12.57], [0.19, 4.66, 8.87], [8.72, 6.3, 7.04], [5.52, 14.08, 3.34], [10.99, 6.39, 10.1], [4.73, 11.16, 5.73], [13.62, 3.58, 4.99], [11.86, 4.29, 1.75], [4.98, 12.81, 10.65], [11.7, 9.43, 4.1], [2.04, 7.81, 7.33], [9.42, 6.66, 3.28], [3.02, 14.21, 6.33], [10.19, 10.78, 0.63], [8.42, 0.32, 8.07], [12.69, 6.85, 6.72], [13.08, 0.93, 0.19], [1.96, 1.43, 3.02], [2.23, 13.31, 2.73], [7.89, 4.52, 0.85], [3.01, 1.52, 8.03], [6.95, 8.06, 0.19], [13.81, 11.7, 0.67], [14.21, 8.56, 9.75], [0.49, 1.34, 11.21], [0.87, 10.42, 5.93], [4.63, 3.07, 1.0], [1.18, 3.58, 0.01], [5.69, 5.74, 4.22], [6.64, 0.04, 5.4], [3.28, 10.04, 9.54]]}}, "density": {"method": "The volume that VASP's r²SCAN+rVV10 gave after the learned potential's quench.", "known_error": "It was about 4% under the measured density in 32 chalcogenide glasses and films.", "g_per_cm3": 4.23}, "thermal_conductivity": {"method": "Calculated by the harmonic theory of Allen and Feldman, in r²SCAN+rVV10 without spin, by our plane-wave PAW DFT code. That relaxed the cell's atoms again at its volume, to 0.003 eV/Å, and found its force constants by perturbation theory, at 300 eV and Γ. They were interpolated to 4×4×4 wavevectors, with the long-ranged forces of the Born charges. A mode's diffusivity sums its couplings to the others by the heat flux, and we gave that sum's delta function a Gaussian's standard deviation of 0.41 meV, which is four spacings of the lower half of the modes. The modes have Bose–Einstein statistics, and the structure is frozen at every temperature. Anharmonicity, the long free paths of sound waves, any electrons' heat and a film's interfaces are left out.", "known_error": "It usually reads low, and it failed its check on changes. For about 35 chalcogenide glasses and films at room temperature, it gave a median of about 0.75 of the measured value, and 0.6 to 1.15 for eight in ten. Most bulk selenides read about 0.7, as did Ge₂Sb₂Te₅, the best-measured film, while one laboratory's films and two Te-rich glasses mostly read high. It followed the changes among bulk Ge–Ga–Se glasses, but among like tellurides it did worse than assuming none. Other temperatures are unchecked, and many such glasses soften or crystallise below 600 K.", "cautions": ["Some of these results are doubtful; see the notes after them."], "at_300_k_w_per_m_k": 0.134, "along_x_y_and_z_at_300_k_w_per_m_k": [0.128, 0.142, 0.132], "by_temperature_w_per_m_k": {"100 K": 0.119, "150 K": 0.127, "200 K": 0.131, "250 K": 0.133, "300 K": 0.134, "400 K": 0.135, "500 K": 0.136, "600 K": 0.136}, "notes_on_the_results": {"cautions": ["In this cell, some interpolated modes away from Γ are imaginary, and are left out."]}}, "dielectric_response": {"method": "Perturbation theory in r²SCAN+rVV10 by our DFT code, on one shifted k-point, with the ions' part from the harmonic modes at Γ. One soft mode can dominate that part in a cell.", "known_error": "These weren't checked against measurements, and defect levels in a quenched cell's gap can inflate them. In 99 chalcogenide cells the electronic constant was a median 6% above that of a method in VASP, and the static one 9%.", "electronic_dielectric_constant": 7.0, "static_dielectric_constant": 12.7, "mean_born_charges_e": {"As": 1.7, "Ge": 2.46, "Se": -1.02}}, "run_times": ["r²SCAN+rVV10 relaxation, perturbation theory with a field and Allen–Feldman sums in our DFT code (97 atoms): 1,171 s on 16 vCPUs (AMD EPYC)."]}